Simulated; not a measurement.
{"formula": "Cu2PdTe2Se", "space_group": "C2/m", "property": "Bader charges", "method": {"name": "r²SCAN, with Bader's analysis of the density", "program": "our DFT code", "known_error": "In our tests on over 100 crystals, our DFT code's and VASP's mean charges of an element differed by 0.01 e in the median, and by about 0.3 e at most, in perchlorates, where our DFT code's match a calculation with all the electrons."}, "notes": ["Sites are numbered by element in the order of the structure's list, and are given only where an element's atoms differ by 0.05 e or more.", "A Bader charge is not an oxidation state: in a salt it's usually smaller, and in an alloy it also counts how the atoms share the space.", "Our own script averages the atoms' charges, and gives any maximum of the density on a bond between two like atoms of a non-metal or metalloid to those atoms.", "Electrons between the atoms, as in an electride, count as an atom's unless the density has a maximum there.", "The values leave out spin–orbit coupling."], "caution": "The crystal's structure or ground state is in some doubt; see the notes after the results.", "values": {"mean_charges_e": {"Cu": 0.28, "Pd": -0.01, "Te": -0.06, "Se": -0.42}, "charges_of_unlike_sites_e": {"Cu1": 0.35, "Cu2": 0.21, "Te1": 0.0, "Te2": -0.13}, "mean_basin_volumes_Å3": {"Cu": 14.4, "Pd": 17.7, "Te": 32.2, "Se": 27.3}}, "structure": {"cell": {"a": 18.539, "b": 3.802, "c": 7.953, "beta": 99.46}, "sites": [["Cu", "4i", 0.0313, 0, 0.1616], ["Cu", "4i", 0.2968, 0, 0.5551], ["Pd", "4i", 0.3465, 0, 0.8827], ["Te", "4i", 0.2481, 0, 0.2394], ["Te", "4i", 0.4407, 0, 0.617], ["Se", "4i", 0.0991, 0, 0.9286]], "relaxed_in": "r²SCAN", "starting_structure": "a calculated one from the Open Quantum Materials Database"}, "ground_state": {"method": "r²SCAN", "program": "our DFT code", "energy_above_hull_meV_per_atom": 83, "magnetic_order": "none"}, "notes_on_the_results": {"notes": ["The remaining notes are on the crystal's structure and ground state.", "The crystal's relaxation moved far from the starting structure."]}, "run_times": {"this_property": ["Our DFT code, r²SCAN single point with Bader charges (12 atoms, 360 k-points): 26 s on 16 vCPUs (Intel Xeon)."]}}